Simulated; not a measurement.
{"formula": "YCo3", "space_group": "Cmcm", "property": "Bader charges", "method": {"name": "r²SCAN, with Bader's analysis of the density", "program": "our DFT code", "known_error": "In our tests on over 100 crystals, our DFT code's and VASP's mean charges of an element differed by 0.01 e in the median, and by about 0.3 e at most, in perchlorates, where our DFT code's match a calculation with all the electrons."}, "notes": ["Sites are numbered by element in the order of the structure's list, and are given only where an element's atoms differ by 0.05 e or more.", "A Bader charge is not an oxidation state: in a salt it's usually smaller, and in an alloy it also counts how the atoms share the space.", "Our own script averages the atoms' charges, and gives any maximum of the density on a bond between two like atoms of a non-metal or metalloid to those atoms.", "Electrons between the atoms, as in an electride, count as an atom's unless the density has a maximum there.", "The remaining notes are on the crystal's structure and ground state.", "r²SCAN puts the magnetic metals Cr, Fe and Co too low in energy beside many of their compounds, so one that has been made can seem unstable, most of all where that element is among its competing phases.", "r²SCAN can give a metal moments that are too large, or that the real one lacks, and can choose the wrong order."], "values": {"mean_charges_e": {"Y": 1.54, "Co": -0.51}, "charges_of_unlike_sites_e": {"Y1": 1.66, "Y2": 1.48, "Co1": -0.7, "Co2": -0.29, "Co3": -0.38, "Co4": -0.56, "Co5": -0.53}, "mean_basin_volumes_Å3": {"Y": 14.4, "Co": 14.8}}, "structure": {"cell": {"a": 4.889, "b": 8.975, "c": 16.074}, "sites": [["Y", "4c", 0, 0.3559, 0.25], ["Y", "8f", 0, 0.3371, 0.0384], ["Co", "4a", 0, 0, 0], ["Co", "4c", 0, 0.0258, 0.25], ["Co", "4c", 0, 0.6884, 0.25], ["Co", "8f", 0, 0.1566, 0.629], ["Co", "16h", 0.2466, 0.0927, 0.1274]], "relaxed_in": "r²SCAN", "starting_structure": "a calculated one from the Materials Project"}, "ground_state": {"method": "r²SCAN", "program": "our DFT code", "energy_above_hull_meV_per_atom": 39, "magnetic_order": "ferromagnetic"}, "notes_on_the_results": {"notes": ["The remaining notes are on the crystal's structure and ground state.", "The crystal's relaxation began in space group P6_3/mmc with 24 atoms in the primitive cell, and didn't keep that symmetry."]}, "run_times": {"this_property": ["Our DFT code, r²SCAN single point with Bader charges (24 atoms, 240 k-points, spin-polarised): 5.9 min on 16 vCPUs (AMD EPYC)."]}}